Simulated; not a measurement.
{"series": "Capture at the (+2/+1) level of Na_Zn in wurtzite ZnO, alone and with a neighbouring defect", "what_changes": "the neighbour", "about": "These values are gathered from the members' own records, and the series may have further members that aren't given here. A pair of members is compared in the methods that have both. The methods disagree on it if two put it in opposite orders, each by more than any stated margin, and it's otherwise too close to tell if one is within that margin. Signs are counted likewise. A percentage is null where the mean size is within the margin. Agreement between methods doesn't show that they're right.", "quantities": [{"quantity": "the level above the valence band, in eV", "methods_and_checks": ["DFT, in supercells of 120 to 224 sites, with the screened hybrid HSE06, r²SCAN with 1/ε∞ of exact exchange (DD-r²SCAN), the middle-range hybrid HISS and plain r²SCAN. Each has its own band edges and its own curves, along the line between the two charges' minima. A small v is a vacancy. HSE06's levels passed their lab check, missing 55 measured ones, mostly in Si, Ge and GaN, by 0.13 eV on average (10% of the gap), while HISS's and r²SCAN's failed it. HSE06's differences within a host missed by 0.14 eV, nearly their own mean size, its only three in oxides were about 0.4 eV too shallow, and no gate oxide or silicon nitride was checked."], "members": [{"member": "N_O–Na_Zn", "note": "+1 is never the stable charge. Its own record has further notes. In N_O–Na_Zn(+2), Na has left its site. In N_O–Na_Zn(+1), N has left its site.", "HSE06": 1.23, "DD-r²SCAN": 1.71, "HISS": 1.72, "r²SCAN": 0.32}, {"member": "Na_Zn–S_O", "note": "+2 is never the stable charge. Its own record has further notes. In Na_Zn–S_O(+2), Na has left its site. In Na_Zn–S_O(+1), Na has left its site. It's outside the gap in r²SCAN.", "HSE06": 0.29, "DD-r²SCAN": 0.7, "HISS": 0.7, "r²SCAN": -0.4}], "agreement": {"margin": 0.03, "all methods": {"on_each_member's_sign": {"agree": 1, "disagree": 1}, "on_each_pair's_order": {"agree": 1, "disagree": 0}}, "DD-r²SCAN against HSE06": {"on_each_member's_sign": {"agree": 2, "disagree": 0}, "on_each_pair's_order": {"agree": 1, "disagree": 0}, "mean_difference": 0.445, "mean_absolute_difference_as_percent_of_the_mean_size": 58.6, "mean_absolute_difference_in_changes_between_members_as_percent_of_their_mean_size": 7.4}, "HISS against HSE06": {"on_each_member's_sign": {"agree": 2, "disagree": 0}, "on_each_pair's_order": {"agree": 1, "disagree": 0}, "mean_difference": 0.45, "mean_absolute_difference_as_percent_of_the_mean_size": 59.2, "mean_absolute_difference_in_changes_between_members_as_percent_of_their_mean_size": 8.5}, "r²SCAN against HSE06": {"on_each_member's_sign": {"agree": 1, "disagree": 1}, "on_each_pair's_order": {"agree": 1, "disagree": 0}, "mean_difference": -0.8, "mean_absolute_difference_as_percent_of_the_mean_size": 105.3, "mean_absolute_difference_in_changes_between_members_as_percent_of_their_mean_size": 23.4}}}, {"quantity": "the mean of the two charges' relaxation energies, in eV", "methods_and_checks": ["DFT, in supercells of 120 to 224 sites, with the screened hybrid HSE06, r²SCAN with 1/ε∞ of exact exchange (DD-r²SCAN), the middle-range hybrid HISS and plain r²SCAN. Each has its own band edges and its own curves, along the line between the two charges' minima. A small v is a vacancy. These missed their lab check: 20 in HSE06, mostly in GaN, were too large by 0.17 eV on average (53% of their mean), as an offset and not a factor, though changes within a host were good to 28%."], "members": [{"member": "N_O–Na_Zn", "note": "+1 is never the stable charge. Its own record has further notes. In N_O–Na_Zn(+2), Na has left its site. In N_O–Na_Zn(+1), N has left its site. HSE06's and r²SCAN's rest on an extended curve.", "HSE06": 1.44, "DD-r²SCAN": 1.52, "HISS": 1.62, "r²SCAN": 1.15}, {"member": "Na_Zn–S_O", "note": "+2 is never the stable charge. Its own record has further notes. In Na_Zn–S_O(+2), Na has left its site. In Na_Zn–S_O(+1), Na has left its site. HSE06's and r²SCAN's rest on an extended curve.", "HSE06": 0.88, "DD-r²SCAN": 0.94, "HISS": 1.04}]}, {"quantity": "the classical barrier to capturing an electron, in eV, where the level is in the gap and the curves give one under 2.5", "methods_and_checks": ["DFT, in supercells of 120 to 224 sites, with the screened hybrid HSE06, r²SCAN with 1/ε∞ of exact exchange (DD-r²SCAN), the middle-range hybrid HISS and plain r²SCAN. Each has its own band edges and its own curves, along the line between the two charges' minima. A small v is a vacancy. These missed their lab check: half of 16 in HSE06 were 0.12 to 2.3 eV where the measured activation energy is under 0.09, so a high one doesn't show that the real capture is slow."], "members": [{"member": "N_O–Na_Zn", "note": "+1 is never the stable charge. Its own record has further notes. In N_O–Na_Zn(+2), Na has left its site. In N_O–Na_Zn(+1), N has left its site. HSE06's and r²SCAN's rest on an extended curve.", "HSE06": 0.01, "DD-r²SCAN": 0.0, "HISS": 0.0, "r²SCAN": 0.03}, {"member": "Na_Zn–S_O", "note": "+2 is never the stable charge. Its own record has further notes. In Na_Zn–S_O(+2), Na has left its site. In Na_Zn–S_O(+1), Na has left its site."}]}, {"quantity": "the classical barrier to capturing a hole, in eV, where the level is in the gap and the curves give one under 2.5", "methods_and_checks": ["DFT, in supercells of 120 to 224 sites, with the screened hybrid HSE06, r²SCAN with 1/ε∞ of exact exchange (DD-r²SCAN), the middle-range hybrid HISS and plain r²SCAN. Each has its own band edges and its own curves, along the line between the two charges' minima. A small v is a vacancy. These missed their lab check: half of 16 in HSE06 were 0.12 to 2.3 eV where the measured activation energy is under 0.09, so a high one doesn't show that the real capture is slow."], "members": [{"member": "N_O–Na_Zn", "note": "+1 is never the stable charge. Its own record has further notes. In N_O–Na_Zn(+2), Na has left its site. In N_O–Na_Zn(+1), N has left its site. r²SCAN's rests on an extended curve.", "HSE06": 0.0, "DD-r²SCAN": 0.03, "HISS": 0.01}, {"member": "Na_Zn–S_O", "note": "+2 is never the stable charge. Its own record has further notes. In Na_Zn–S_O(+2), Na has left its site. In Na_Zn–S_O(+1), Na has left its site.", "DD-r²SCAN": 0.01, "HISS": 0.02}]}]}